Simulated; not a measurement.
{"formula": "Ag3CuF6", "space_group": "P-1", "property": "relaxed structure and formation energy", "method": {"name": "r²SCAN+U (U = 3 eV on Cu)", "program": "dft", "known_error": "On oxides, oxysalts and halides of mono- and divalent Cu in our tests, each left out of the fit of its elements' energies, it missed measured formation enthalpies by 0.02 eV per atom on average. Its competing phases and elements may have used any of our builds. Put on one zero, their energies agreed within 0.13 meV per atom in nine of ten, but about one magnetic run in fifty ended in another state."}, "notes": ["A learned potential took the relaxation's first steps, and DFT finished it. No distortion of lower symmetry was looked for, except any that an order of spins or orbitals brings, so the crystal may be unstable against one.", "The hull is built from a list of measured and predicted phases of these elements, in the same method. Most of those were relaxed by a learned potential and then loosely by DFT, which in a few left the potential's cell as it was.", "The energies of the metals with a U, and of O₂, F₂ and Cl₂, each have a shift that is fitted to measured formation enthalpies.", "A label such as Ag1 counts that element's sites, in the structure's order.", "The formation energy is relative to fcc Ag, Cu's fitted energy and F₂'s fitted energy.", "Its gap is called direct or indirect in the zone of the magnetic cell, which is twice as large as the crystal's primitive cell and folds its bands.", "r²SCAN+U can choose the wrong magnetic order, or give one to a crystal that really has none.", "Where Cu is beyond divalent, the gap and the moments can be false: r²SCAN with a U gave both to LaCuO₃, whose films are paramagnetic metals (Wang et al., arXiv:2504.07369, 2025).", "With a U, an order of the d orbitals can distort a crystal far more than it really does."], "caution": "Some of these results are doubtful; see the notes after them.", "structure": {"cell": {"a": 5.864, "b": 6.752, "c": 6.937, "alpha": 91.83, "beta": 90.34, "gamma": 104.37}, "sites": [["Ag", "2i", 0.0306, 0.7698, 0.4301], ["Ag", "2i", 0.2525, 0.4897, 0.0526], ["Ag", "2i", 0.4661, 0.9561, 0.7545], ["Cu", "1a", 0, 0, 0], ["Cu", "1h", 0.5, 0.5, 0.5], ["F", "2i", 0.0452, 0.9396, 0.7388], ["F", "2i", 0.1745, 0.7767, 0.0977], ["F", "2i", 0.205, 0.4789, 0.3563], ["F", "2i", 0.3038, 0.5355, 0.7579], ["F", "2i", 0.3206, 0.193, 0.0077], ["F", "2i", 0.4219, 0.2116, 0.5236]], "relaxed_in": "r²SCAN+U (U = 3 eV on Cu)", "before_relaxation": {"source": "a calculated one from the Alexandria database", "space_group": "R-3", "cell": {"a": 9.756, "c": 11.099}, "sites": [["Ag", "18f", 0.0373, 0.2766, 0.2062], ["Cu", "3a", 0, 0, 0], ["Cu", "3b", 0, 0, 0.5], ["F", "18f", 0.0125, 0.1767, 0.402], ["F", "18f", 0.0164, 0.1728, 0.8952]]}}, "values": {"formation_energy_eV_per_atom": -1.424, "energy_above_hull_meV_per_atom": 23, "band_gap_eV": 0.46, "gap_is_direct": true, "least_direct_gap_eV": 0.46, "density_g_per_cm3": 6.26, "volume_Å3_per_atom": 13.29, "magnetic_order": "antiferromagnetic", "kind_of_order_is_decided_in_this_method": true, "net_moment_μB_per_formula_unit": 0.0, "dimensions_of_bonding": 3, "is_polar": false, "nearest_neighbours_Å": {"Cu–F": 1.88, "Ag–F": 2.09}, "neighbours": {"Ag1 and Ag3": "7 F at 2.38 to 2.76 Å [more F from 3.04 Å]", "Ag2": "7 F (4 at 2.09 to 2.15 and 3 at 2.86 to 2.95 Å) and 2 Ag at 2.97 and 3.08 Å [AgF₄ square, angles 82 to 98°; 1 more F at 3.37 Å]", "Cu1 and Cu2": "6 F at 1.88 to 2.17 Å [CuF₆ octahedron, uneven bonds, angles 86 to 94°]", "F1 and F6": "1 Cu at 1.88 to 1.90 Å and 3 Ag at 2.38 to 2.71 Å", "F2": "4 Ag (1 at 2.11 and 3 at 2.46 to 2.86 Å) and 1 Cu at 2.15 Å", "F3": "1 Cu at 1.96 Å and 3 Ag (1 at 2.13, 1 at 2.44 and 1 at 2.47 Å)", "F4": "3 Ag (1 at 2.09, 1 at 2.75 and 1 at 2.76 Å) and 1 Cu at 2.17 Å", "F5": "1 Cu at 2.00 Å and 4 Ag (1 at 2.15 and 3 at 2.45 to 2.90 Å)"}, "shortest_distances_of_other_pairs_Å": {"Ag–Cu": 3.24}, "lowest_mixture_of_other_formulas": [{"formula": "Ag2CuF4", "space_group": "P2_1/c", "share_of_atoms": 0.7, "formation_energy_eV_per_atom": -1.491, "structure_is_from": "our own calculations"}, {"formula": "AgF2", "space_group": "Pbca", "share_of_atoms": 0.3, "formation_energy_eV_per_atom": -1.342, "structure_is_from": "the Materials Project"}], "energy_above_that_mixture_meV_per_atom": 23}, "notes_on_the_results": {"notes": ["The crystal's relaxation began in space group R-3 with 20 atoms in the primitive cell, and didn't keep that symmetry.", "Through its 7 F, Ag1 shares a face with 1 Cu, edges with 5 Ag and 1 Cu, and corners with 6 Ag and 2 Cu. Through its 7 F, Ag2 shares a face with 1 Ag, edges with 6 Ag and 2 Cu, and corners with 4 Ag and 3 Cu. Through its 7 F, Ag3 shares edges with 6 Ag and 3 Cu, and corners with 6 Ag and 1 Cu. Through its 6 F, Cu1 shares edges with 8 Ag, and corners with 6 Ag. Through its 6 F, Cu2 shares faces with 2 Ag, edges with 4 Ag, and corners with 6 Ag.", "Another structure of this formula, one from OQMD in space group P2_1/c, lies 11 meV per atom below the crystal. That structure has a formation energy of −1.435 eV per atom and 13.4 Å³ per atom, and is listed with 20 atoms in its primitive cell. On its own mesh of k-points, that structure's gap is 0.4 eV in r²SCAN+U (a full calculation may find another magnetic order, and a gap that differs by about 1 eV).", "Occupations of the d shells' natural orbitals, out of 1 for each spin, with U = 3 eV on Cu: Cu1, majority 1.00 × 3, 0.99 × 2 and minority 1.00 × 3, 0.96, 0.23; Cu2, majority 1.00 × 2, 0.99 × 3 and minority 1.00 × 2, 0.99, 0.94, 0.23.", "The electrons with a U may settle in several states, and this is the lowest that a search found in this cell. The orbitals with a U have less symmetry than the starting structure, and the atoms were free to follow.", "The crystal has moments on Ag, which has no U, and in our tests on such compounds the gap in r²SCAN+U was typically a third of HSE06's."]}, "run_times": {"relaxation_and_ground_state": ["The learned potential PET-MAD, first guess at the structure, which DFT may not use (20 atoms): 10 s on 4 vCPUs (Intel Xeon).", "r²SCAN+U single point, 6 runs (20 atoms, 54 k-points, spin-polarised): 33 s to 3.5 min each on 4 vCPUs, summing to 11 min.", "r²SCAN+U single point, 32 runs: from 10 s (20 atoms, 72 k-points, light settings) to 1.9 min (40 atoms, 80 k-points, spin-polarised) on 16 vCPUs (AMD EPYC), summing to 20 min.", "r²SCAN+U search for the lowest filling of the orbitals, 3 runs (spin-polarised, light settings): from 41 s (40 atoms, 6 k-points) to 46 min (20 atoms, 3×3×3 k-mesh) on 4 vCPUs, summing to 55 min.", "r²SCAN+U relaxation, 4 runs (20 atoms, spin-polarised): from 26 s (72 k-points, 2 steps) to 3.1 min (128 k-points, 19 steps) on 16 vCPUs (AMD EPYC), summing to 7.1 min.", "r²SCAN+U single point, 5 runs (spin-polarised, light settings): from 36 s (20 atoms, 72 k-points) to 87 s (40 atoms, 40 k-points) on 16 vCPUs (AMD EPYC), summing to 5.2 min.", "r²SCAN+U single point with band energies, 2 runs (40 atoms, 80 k-points, spin-polarised): 88 s (bands at 22 k-points) and 2.9 min (bands at 154 k-points) on 16 vCPUs (AMD EPYC).", "Together these used 14 vCPU-hours."]}}